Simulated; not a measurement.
{"formula": "C11H14N2OS", "space_group": "P-1", "property": "refractive index and optical absorption", "method": {"name": "r²SCAN+rVV10 by independent particles, moved to HSE06's gap, without excitons, local fields, phonons or spin–orbit coupling", "program": "dft", "known_error": "In our tests on three crystals of molecules or rare-gas atoms the refractive index was 6 to 9% too high, partly because their relaxed cells are denser than the measured ones."}, "notes": ["Local fields, which are strong in a molecule or a molecular ion, would lower the index most along its bonds, and can halve the birefringence, though they hardly changed a carbonate's.", "The onsets rest on HSE06's gap, which is too narrow in such crystals, and leave out excitons, which lower a real edge and so take back much of that error, or reverse it. In our two tests, that gap lay 0.3 and 0.4 eV above the measured edge of absorption.", "Coordinates of k are in the reciprocal axes of the conventional cell.", "The remaining notes are on the crystal's structure and ground state.", "In a crystal of molecules, the gap in r²SCAN+rVV10 was typically 35 to 45% narrower than by G₀W₀ in our tests."], "structure": {"cell": {"a": 4.785, "b": 10.758, "c": 10.97, "alpha": 106.51, "beta": 100.29, "gamma": 93.13}, "sites": [["C", "2i", 0.0068, 0.0057, 0.2483], ["C", "2i", 0.0527, 0.7412, 0.6171], ["C", "2i", 0.1001, 0.2338, 0.2835], ["C", "2i", 0.1461, 0.9704, 0.6527], ["C", "2i", 0.1352, 0.1069, 0.2139], ["C", "2i", 0.1496, 0.3926, 0.1652], ["C", "2i", 0.1794, 0.8432, 0.5839], ["C", "2i", 0.3059, 0.0807, 0.1096], ["C", "2i", 0.3484, 0.8174, 0.4784], ["C", "2i", 0.3143, 0.32, 0.7835], ["C", "2i", 0.4388, 0.4352, 0.7522], ["H", "2i", 0.0301, 0.9059, 0.1955], ["H", "2i", 0.0677, 0.6407, 0.5645], ["H", "2i", 0.1372, 0.2693, 0.7049], ["H", "2i", 0.2407, 0.0511, 0.6273], ["H", "2i", 0.2073, 0.1148, 0.0289], ["H", "2i", 0.2331, 0.5412, 0.0906], ["H", "2i", 0.2364, 0.352, 0.8742], ["H", "2i", 0.2882, 0.8754, 0.4125], ["H", "2i", 0.3158, 0.7143, 0.4229], ["H", "2i", 0.3212, 0.9766, 0.0719], ["H", "2i", 0.4231, 0.393, 0.3248], ["H", "2i", 0.4746, 0.2539, 0.7968], ["H", "2i", 0.4228, 0.1568, 0.4811], ["H", "2i", 0.5215, 0.1321, 0.1452], ["O", "2i", 0.3265, 0.4708, 0.6602], ["N", "2i", 0.2412, 0.3432, 0.2611], ["N", "2i", 0.3088, 0.5036, 0.1649], ["S", "2i", 0.1436, 0.6698, 0.9519]], "relaxed_in": "r²SCAN+rVV10", "starting_structure": "a measured one from the Crystallography Open Database"}, "values": {"refractive_index_at_long_wavelengths": 1.78, "electronic_permittivity": 3.17, "refractive_index_at_589_nm": 1.83, "refractive_index_at_589_nm_by_polarisation": {"at 35° from a": 1.74, "at 44° from c": 1.84, "at 41° from b": 1.9}, "birefringence_at_long_wavelengths": 0.145, "birefringence_at_589_nm": 0.159, "abbe_number": 23, "onset_of_direct_absorption_at_1_per_μm_eV": 4.3, "onset_above_band_gap_eV": 0.12, "onset_of_direct_absorption_at_10_per_μm_eV": 4.5, "direct_absorption_at_589_nm_per_μm": 0, "efficiency_of_an_ideal_solar_cell_0.5_μm_thick_by_direct_absorption_percent": 0.0}, "ground_state": {"method": "r²SCAN+rVV10", "program": "dft", "energy_above_hull_meV_per_atom": 131, "magnetic_order": "none"}, "notes_on_the_results": {"notes": ["Every transition is moved up by 0.79 eV, which makes the least direct gap 4.23 eV, as in HSE06. The band gap in HSE06 is 4.18 eV, and without phonons nothing is absorbed between the two.", "The transition across r²SCAN+rVV10's least direct gap, at a point near k = (0.49, 0.3, −0.14), is forbidden or nearly so: its Kane energy 2|p|²/m is under 0.01 eV. The first transition at that point whose mean Kane energy is 1 eV or more lies 0.30 eV higher.", "Some polarisation reaches 1 per μm at 4.24 eV, and at 4.49 eV all of them do, a spread of 0.25 eV. The first polarisation lies at 21° from b and the last at 46° from b, 58° apart.", "Up to 11 eV, the mean ε₂, smoothed by 0.1 eV, has peaks of 3.0 at 4.8 eV, 4.7 at 6.1 eV, 1.1 at 6.9 eV and 2.0 at 8.2 eV.", "The remaining notes are on the crystal's structure and ground state.", "Its volume ends 8% smaller than in the measured structure from which it began. The calculation leaves out thermal and zero-point expansion."]}, "run_times": {"this_property": ["HSE06 single point with band energies (58 atoms, 16 k-points, bands at 5 k-points): 35 s on 32 vCPUs (Intel Xeon).", "r²SCAN+rVV10 single point with independent-particle optics (58 atoms, 36 k-points, 18-point k-mesh for the optics, 213 bands, k·p interpolation between the k-points): 73 s on 16 vCPUs (Intel Xeon).", "r²SCAN+rVV10 single point with independent-particle optics (58 atoms, 36 k-points, 1 k-point for the optics, 80 empty bands): 41 s on 16 vCPUs (Intel Xeon).", "Together these used 49 vCPU-minutes."]}}